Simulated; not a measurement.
{"series": "on β-Si₃N₄(0001) with 6.0 NH₂ and 6.0 NH per nm²: AlMe₂L binds at N–H and loses L as HL", "what_changes": "the ligand L", "about": "These values are gathered from the members' own records, and the series may have further members that aren't given here. A pair of members is compared in the methods that have both. The methods disagree on it if two put it in opposite orders, each by more than any stated margin, and it's otherwise too close to tell if one is within that margin. Signs are counted likewise. A percentage is null where the mean size is within the margin. Agreement between methods doesn't show that they're right.", "quantities": [{"quantity": "the barrier from the lowest earlier minimum on the surface to the saddle, in eV", "methods_and_checks": ["Plane-wave PAW DFT on slabs in VASP 6.6.1, with no zero-point terms. A learned potential proposed the structures, r²SCAN+rVV10 converged them, and any other method is a single point on those. This sort of step missed our check against measurements. Against 4 measured apparent activation energies, of silanes with silica's OH and of water with Al–CH₃, with zero-point terms added, r²SCAN+rVV10 was off by 0.27 eV on average (31% of their mean size), and too low in 2. On the same structures the error was 0.26 eV (30%) in HSE06-D3(BJ), 0.28 eV (33%) in rev-vdW-DF2, 0.48 eV (56%) in RPBE. Of 5 differences over 0.3 eV between those cases, r²SCAN+rVV10 had the right sign in 3, and was off by 0.45 eV (55%) on average. One reference was measured in supercritical CO₂, and one is our slope through two measured rates. No barrier of a metal precursor, or on a nitride, was checked. As a rough test of energies, one molecule's ligand exchanges in r²SCAN+rVV10 released this share of a whole cycle's measured heat, which includes the film's condensation: 72% for Al₂O₃. These checks, and any counts of repeated searches, are from calculations in our DFT code, another code. On our DFT code's structures for 81 cases, VASP's barriers and energies differed from that code's by a mean 0.016 eV in r²SCAN+rVV10 (1.4% of their mean size), by 0.009 eV or less in HSE06-D3(BJ) and RPBE (under 1%), and by 0.031 eV in rev-vdW-DF2 (3%). In the 38 quickest of 64 cases that were repeated whole, r²SCAN+rVV10's values differed by a median 0.013 eV (1%). But three of those searches ended with another path or site, and had values up to fourfold, or 1.5 eV, apart. RPBE has no dispersion term, so can put a state that dispersion binds, as it does a large adsorbed molecule, far too high. The methods' agreement is therefore also counted without it. A value “on a cluster” is a hybrid's on the slab, corrected to the named method on a cluster that is cut from it, and so isn't independent of that hybrid's."], "members": [{"member": "Cl (monomer)", "note": "Its own record lists a doubt. Its saddle is very loose, or another motion's.", "r²SCAN+rVV10": 1.81, "HSE06-D3(BJ)": 1.83, "rev-vdW-DF2": 1.72, "RPBE": 1.68, "ωB97M-V on a cluster": 1.83}, {"member": "H (monomer)", "r²SCAN+rVV10": 1.14, "CCSD(T) on a cluster": 1.36, "HSE06-D3(BJ)": 1.22, "rev-vdW-DF2": 1.12, "RPBE": 1.39, "ωB97M-V on a cluster": 1.36}, {"member": "OiPr (monomer)", "r²SCAN+rVV10": 1.12, "HSE06-D3(BJ)": 1.09, "rev-vdW-DF2": 1.02, "RPBE": 0.94, "ωB97M-V on a cluster": 1.18}], "agreement": {"margin": 0.03, "all methods but RPBE and ωB97M-V on a cluster and CCSD(T) on a cluster": {"on_each_member's_sign": {"agree": 3, "disagree": 0}, "on_each_pair's_order": {"agree": 2, "disagree": 0, "too_close_to_tell": 1}}, "all methods": {"on_each_member's_sign": {"agree": 3, "disagree": 0}, "on_each_pair's_order": {"agree": 2, "disagree": 0, "too_close_to_tell": 1}}, "HSE06-D3(BJ) against r²SCAN+rVV10": {"on_each_member's_sign": {"agree": 3, "disagree": 0}, "on_each_pair's_order": {"agree": 2, "disagree": 0, "too_close_to_tell": 1}, "mean_difference": 0.0233, "mean_absolute_difference_as_percent_of_the_mean_size": 3.2, "mean_absolute_difference_in_changes_between_members_as_percent_of_their_mean_size": 15.9}, "rev-vdW-DF2 against r²SCAN+rVV10": {"on_each_member's_sign": {"agree": 3, "disagree": 0}, "on_each_pair's_order": {"agree": 2, "disagree": 0, "too_close_to_tell": 1}, "mean_difference": -0.07, "mean_absolute_difference_as_percent_of_the_mean_size": 5.2, "mean_absolute_difference_in_changes_between_members_as_percent_of_their_mean_size": 11.6}, "RPBE against r²SCAN+rVV10": {"on_each_member's_sign": {"agree": 3, "disagree": 0}, "on_each_pair's_order": {"agree": 2, "disagree": 0, "too_close_to_tell": 1}, "mean_difference": -0.02, "mean_absolute_difference_as_percent_of_the_mean_size": 13.8, "mean_absolute_difference_in_changes_between_members_as_percent_of_their_mean_size": 62.3}, "ωB97M-V on a cluster against r²SCAN+rVV10": {"on_each_member's_sign": {"agree": 3, "disagree": 0}, "on_each_pair's_order": {"agree": 2, "disagree": 0, "too_close_to_tell": 1}, "mean_difference": 0.1, "mean_absolute_difference_as_percent_of_the_mean_size": 7.4, "mean_absolute_difference_in_changes_between_members_as_percent_of_their_mean_size": 29.0}}}, {"quantity": "the largest rise on the whole way from the reactants to the products, any desorption included, in eV", "methods_and_checks": ["Plane-wave PAW DFT on slabs in VASP 6.6.1, with no zero-point terms. A learned potential proposed the structures, r²SCAN+rVV10 converged them, and any other method is a single point on those. This sort of step missed our check against measurements. Against 4 measured apparent activation energies, of silanes with silica's OH and of water with Al–CH₃, with zero-point terms added, r²SCAN+rVV10 was off by 0.27 eV on average (31% of their mean size), and too low in 2. On the same structures the error was 0.26 eV (30%) in HSE06-D3(BJ), 0.28 eV (33%) in rev-vdW-DF2, 0.48 eV (56%) in RPBE. Of 5 differences over 0.3 eV between those cases, r²SCAN+rVV10 had the right sign in 3, and was off by 0.45 eV (55%) on average. One reference was measured in supercritical CO₂, and one is our slope through two measured rates. No barrier of a metal precursor, or on a nitride, was checked. As a rough test of energies, one molecule's ligand exchanges in r²SCAN+rVV10 released this share of a whole cycle's measured heat, which includes the film's condensation: 72% for Al₂O₃. These checks, and any counts of repeated searches, are from calculations in our DFT code, another code. On our DFT code's structures for 81 cases, VASP's barriers and energies differed from that code's by a mean 0.016 eV in r²SCAN+rVV10 (1.4% of their mean size), by 0.009 eV or less in HSE06-D3(BJ) and RPBE (under 1%), and by 0.031 eV in rev-vdW-DF2 (3%). In the 38 quickest of 64 cases that were repeated whole, r²SCAN+rVV10's values differed by a median 0.013 eV (1%). But three of those searches ended with another path or site, and had values up to fourfold, or 1.5 eV, apart. RPBE has no dispersion term, so can put a state that dispersion binds, as it does a large adsorbed molecule, far too high. The methods' agreement is therefore also counted without it. A value “on a cluster” is a hybrid's on the slab, corrected to the named method on a cluster that is cut from it, and so isn't independent of that hybrid's."], "members": [{"member": "Cl (monomer)", "note": "Its own record lists a doubt.", "r²SCAN+rVV10": 2.04, "HSE06-D3(BJ)": 2.08, "rev-vdW-DF2": 1.94, "RPBE": 1.68, "ωB97M-V on a cluster": 2.05}, {"member": "H (monomer)", "r²SCAN+rVV10": 1.14, "CCSD(T) on a cluster": 1.36, "HSE06-D3(BJ)": 1.22, "rev-vdW-DF2": 1.12, "RPBE": 1.39, "ωB97M-V on a cluster": 1.36}, {"member": "OiPr (monomer)", "r²SCAN+rVV10": 2.11, "HSE06-D3(BJ)": 1.97, "rev-vdW-DF2": 1.88, "RPBE": 0.97, "ωB97M-V on a cluster": 1.98}], "agreement": {"margin": 0.03, "all methods but RPBE and ωB97M-V on a cluster and CCSD(T) on a cluster": {"on_each_member's_sign": {"agree": 3, "disagree": 0}, "on_each_pair's_order": {"agree": 2, "disagree": 1}}, "all methods": {"on_each_member's_sign": {"agree": 3, "disagree": 0}, "on_each_pair's_order": {"agree": 1, "disagree": 2}}, "HSE06-D3(BJ) against r²SCAN+rVV10": {"on_each_member's_sign": {"agree": 3, "disagree": 0}, "on_each_pair's_order": {"agree": 2, "disagree": 1}, "mean_difference": -0.00667, "mean_absolute_difference_as_percent_of_the_mean_size": 4.9, "mean_absolute_difference_in_changes_between_members_as_percent_of_their_mean_size": 22.7}, "rev-vdW-DF2 against r²SCAN+rVV10": {"on_each_member's_sign": {"agree": 3, "disagree": 0}, "on_each_pair's_order": {"agree": 2, "disagree": 1}, "mean_difference": -0.117, "mean_absolute_difference_as_percent_of_the_mean_size": 6.6, "mean_absolute_difference_in_changes_between_members_as_percent_of_their_mean_size": 21.6}, "RPBE against r²SCAN+rVV10": {"on_each_member's_sign": {"agree": 3, "disagree": 0}, "on_each_pair's_order": {"agree": 1, "disagree": 2}, "mean_difference": -0.417, "mean_absolute_difference_as_percent_of_the_mean_size": 33.1, "mean_absolute_difference_in_changes_between_members_as_percent_of_their_mean_size": 143.3}, "ωB97M-V on a cluster against r²SCAN+rVV10": {"on_each_member's_sign": {"agree": 3, "disagree": 0}, "on_each_pair's_order": {"agree": 2, "disagree": 1}, "mean_difference": 0.0333, "mean_absolute_difference_as_percent_of_the_mean_size": 6.8, "mean_absolute_difference_in_changes_between_members_as_percent_of_their_mean_size": 36.1}}}, {"quantity": "the saddle's energy from the gas, in eV", "methods_and_checks": ["Plane-wave PAW DFT on slabs in VASP 6.6.1, with no zero-point terms. A learned potential proposed the structures, r²SCAN+rVV10 converged them, and any other method is a single point on those. This sort of step missed our check against measurements. Against 4 measured apparent activation energies, of silanes with silica's OH and of water with Al–CH₃, with zero-point terms added, r²SCAN+rVV10 was off by 0.27 eV on average (31% of their mean size), and too low in 2. On the same structures the error was 0.26 eV (30%) in HSE06-D3(BJ), 0.28 eV (33%) in rev-vdW-DF2, 0.48 eV (56%) in RPBE. Of 5 differences over 0.3 eV between those cases, r²SCAN+rVV10 had the right sign in 3, and was off by 0.45 eV (55%) on average. One reference was measured in supercritical CO₂, and one is our slope through two measured rates. No barrier of a metal precursor, or on a nitride, was checked. As a rough test of energies, one molecule's ligand exchanges in r²SCAN+rVV10 released this share of a whole cycle's measured heat, which includes the film's condensation: 72% for Al₂O₃. These checks, and any counts of repeated searches, are from calculations in our DFT code, another code. On our DFT code's structures for 81 cases, VASP's barriers and energies differed from that code's by a mean 0.016 eV in r²SCAN+rVV10 (1.4% of their mean size), by 0.009 eV or less in HSE06-D3(BJ) and RPBE (under 1%), and by 0.031 eV in rev-vdW-DF2 (3%). In the 38 quickest of 64 cases that were repeated whole, r²SCAN+rVV10's values differed by a median 0.013 eV (1%). But three of those searches ended with another path or site, and had values up to fourfold, or 1.5 eV, apart. RPBE has no dispersion term, so can put a state that dispersion binds, as it does a large adsorbed molecule, far too high. The methods' agreement is therefore also counted without it. A value “on a cluster” is a hybrid's on the slab, corrected to the named method on a cluster that is cut from it, and so isn't independent of that hybrid's."], "members": [{"member": "Cl (monomer)", "note": "Its own record lists a doubt. Its saddle is very loose, or another motion's.", "r²SCAN+rVV10": 0.0, "HSE06-D3(BJ)": -0.07, "rev-vdW-DF2": 0.08, "RPBE": 0.88, "ωB97M-V on a cluster": -0.03}, {"member": "H (monomer)", "r²SCAN+rVV10": -0.52, "CCSD(T) on a cluster": -0.32, "HSE06-D3(BJ)": -0.5, "rev-vdW-DF2": -0.37, "RPBE": 0.6, "ωB97M-V on a cluster": -0.27}, {"member": "OiPr (monomer)", "r²SCAN+rVV10": -0.76, "HSE06-D3(BJ)": -0.8, "rev-vdW-DF2": -0.62, "RPBE": 0.53, "ωB97M-V on a cluster": -0.68}], "agreement": {"margin": 0.03, "all methods but RPBE and ωB97M-V on a cluster and CCSD(T) on a cluster": {"on_each_member's_sign": {"agree": 2, "disagree": 1}, "on_each_pair's_order": {"agree": 3, "disagree": 0}}, "all methods": {"on_each_member's_sign": {"agree": 0, "disagree": 3}, "on_each_pair's_order": {"agree": 3, "disagree": 0}}, "HSE06-D3(BJ) against r²SCAN+rVV10": {"on_each_member's_sign": {"agree": 2, "disagree": 0, "too_close_to_tell": 1}, "on_each_pair's_order": {"agree": 3, "disagree": 0}, "mean_difference": -0.03, "mean_absolute_difference_as_percent_of_the_mean_size": 10.2, "mean_absolute_difference_in_changes_between_members_as_percent_of_their_mean_size": 11.8}, "rev-vdW-DF2 against r²SCAN+rVV10": {"on_each_member's_sign": {"agree": 2, "disagree": 0, "too_close_to_tell": 1}, "on_each_pair's_order": {"agree": 3, "disagree": 0}, "mean_difference": 0.123, "mean_absolute_difference_as_percent_of_the_mean_size": 28.9, "mean_absolute_difference_in_changes_between_members_as_percent_of_their_mean_size": 9.2}, "RPBE against r²SCAN+rVV10": {"on_each_member's_sign": {"agree": 0, "disagree": 2, "too_close_to_tell": 1}, "on_each_pair's_order": {"agree": 3, "disagree": 0}, "mean_difference": 1.1, "mean_absolute_difference_as_percent_of_the_mean_size": 257.0, "mean_absolute_difference_in_changes_between_members_as_percent_of_their_mean_size": 53.9}, "ωB97M-V on a cluster against r²SCAN+rVV10": {"on_each_member's_sign": {"agree": 2, "disagree": 0, "too_close_to_tell": 1}, "on_each_pair's_order": {"agree": 3, "disagree": 0}, "mean_difference": 0.1, "mean_absolute_difference_as_percent_of_the_mean_size": 28.1, "mean_absolute_difference_in_changes_between_members_as_percent_of_their_mean_size": 36.8}}}, {"quantity": "the adsorption energy, in eV", "methods_and_checks": ["Plane-wave PAW DFT on slabs in VASP 6.6.1, with no zero-point terms. A learned potential proposed the structures, r²SCAN+rVV10 converged them, and any other method is a single point on those. This sort of step missed our check against measurements. Against 4 measured apparent activation energies, of silanes with silica's OH and of water with Al–CH₃, with zero-point terms added, r²SCAN+rVV10 was off by 0.27 eV on average (31% of their mean size), and too low in 2. On the same structures the error was 0.26 eV (30%) in HSE06-D3(BJ), 0.28 eV (33%) in rev-vdW-DF2, 0.48 eV (56%) in RPBE. Of 5 differences over 0.3 eV between those cases, r²SCAN+rVV10 had the right sign in 3, and was off by 0.45 eV (55%) on average. One reference was measured in supercritical CO₂, and one is our slope through two measured rates. No barrier of a metal precursor, or on a nitride, was checked. As a rough test of energies, one molecule's ligand exchanges in r²SCAN+rVV10 released this share of a whole cycle's measured heat, which includes the film's condensation: 72% for Al₂O₃. These checks, and any counts of repeated searches, are from calculations in our DFT code, another code. On our DFT code's structures for 81 cases, VASP's barriers and energies differed from that code's by a mean 0.016 eV in r²SCAN+rVV10 (1.4% of their mean size), by 0.009 eV or less in HSE06-D3(BJ) and RPBE (under 1%), and by 0.031 eV in rev-vdW-DF2 (3%). In the 38 quickest of 64 cases that were repeated whole, r²SCAN+rVV10's values differed by a median 0.013 eV (1%). But three of those searches ended with another path or site, and had values up to fourfold, or 1.5 eV, apart. RPBE has no dispersion term, so can put a state that dispersion binds, as it does a large adsorbed molecule, far too high. The methods' agreement is therefore also counted without it. A value “on a cluster” is a hybrid's on the slab, corrected to the named method on a cluster that is cut from it, and so isn't independent of that hybrid's."], "members": [{"member": "Cl (monomer)", "note": "Its own record lists a doubt.", "r²SCAN+rVV10": -1.8, "HSE06-D3(BJ)": -1.9, "rev-vdW-DF2": -1.64, "RPBE": -0.81, "ωB97M-V on a cluster": -1.86}, {"member": "H (monomer)", "r²SCAN+rVV10": -1.66, "CCSD(T) on a cluster": -1.67, "HSE06-D3(BJ)": -1.71, "rev-vdW-DF2": -1.49, "RPBE": -0.79, "ωB97M-V on a cluster": -1.63}, {"member": "OiPr (monomer)", "r²SCAN+rVV10": -1.87, "HSE06-D3(BJ)": -1.89, "rev-vdW-DF2": -1.64, "RPBE": -0.41, "ωB97M-V on a cluster": -1.86}], "agreement": {"margin": 0.03, "all methods but RPBE and ωB97M-V on a cluster and CCSD(T) on a cluster": {"on_each_member's_sign": {"agree": 3, "disagree": 0}, "on_each_pair's_order": {"agree": 2, "disagree": 0, "too_close_to_tell": 1}}, "all methods": {"on_each_member's_sign": {"agree": 3, "disagree": 0}, "on_each_pair's_order": {"agree": 0, "disagree": 2, "too_close_to_tell": 1}}, "HSE06-D3(BJ) against r²SCAN+rVV10": {"on_each_member's_sign": {"agree": 3, "disagree": 0}, "on_each_pair's_order": {"agree": 2, "disagree": 0, "too_close_to_tell": 1}, "mean_difference": -0.0567, "mean_absolute_difference_as_percent_of_the_mean_size": 3.2, "mean_absolute_difference_in_changes_between_members_as_percent_of_their_mean_size": 38.1}, "rev-vdW-DF2 against r²SCAN+rVV10": {"on_each_member's_sign": {"agree": 3, "disagree": 0}, "on_each_pair's_order": {"agree": 2, "disagree": 0, "too_close_to_tell": 1}, "mean_difference": 0.187, "mean_absolute_difference_as_percent_of_the_mean_size": 10.5, "mean_absolute_difference_in_changes_between_members_as_percent_of_their_mean_size": 33.3}, "RPBE against r²SCAN+rVV10": {"on_each_member's_sign": {"agree": 3, "disagree": 0}, "on_each_pair's_order": {"agree": 0, "disagree": 2, "too_close_to_tell": 1}, "mean_difference": 1.11, "mean_absolute_difference_as_percent_of_the_mean_size": 62.3, "mean_absolute_difference_in_changes_between_members_as_percent_of_their_mean_size": 281.0}, "ωB97M-V on a cluster against r²SCAN+rVV10": {"on_each_member's_sign": {"agree": 3, "disagree": 0}, "on_each_pair's_order": {"agree": 2, "disagree": 0, "too_close_to_tell": 1}, "mean_difference": -0.00667, "mean_absolute_difference_as_percent_of_the_mean_size": 1.9, "mean_absolute_difference_in_changes_between_members_as_percent_of_their_mean_size": 42.9}}}, {"quantity": "the reaction energy, in eV", "methods_and_checks": ["Plane-wave PAW DFT on slabs in VASP 6.6.1, with no zero-point terms. A learned potential proposed the structures, r²SCAN+rVV10 converged them, and any other method is a single point on those. This sort of step missed our check against measurements. Against 4 measured apparent activation energies, of silanes with silica's OH and of water with Al–CH₃, with zero-point terms added, r²SCAN+rVV10 was off by 0.27 eV on average (31% of their mean size), and too low in 2. On the same structures the error was 0.26 eV (30%) in HSE06-D3(BJ), 0.28 eV (33%) in rev-vdW-DF2, 0.48 eV (56%) in RPBE. Of 5 differences over 0.3 eV between those cases, r²SCAN+rVV10 had the right sign in 3, and was off by 0.45 eV (55%) on average. One reference was measured in supercritical CO₂, and one is our slope through two measured rates. No barrier of a metal precursor, or on a nitride, was checked. As a rough test of energies, one molecule's ligand exchanges in r²SCAN+rVV10 released this share of a whole cycle's measured heat, which includes the film's condensation: 72% for Al₂O₃. These checks, and any counts of repeated searches, are from calculations in our DFT code, another code. On our DFT code's structures for 81 cases, VASP's barriers and energies differed from that code's by a mean 0.016 eV in r²SCAN+rVV10 (1.4% of their mean size), by 0.009 eV or less in HSE06-D3(BJ) and RPBE (under 1%), and by 0.031 eV in rev-vdW-DF2 (3%). In the 38 quickest of 64 cases that were repeated whole, r²SCAN+rVV10's values differed by a median 0.013 eV (1%). But three of those searches ended with another path or site, and had values up to fourfold, or 1.5 eV, apart. RPBE has no dispersion term, so can put a state that dispersion binds, as it does a large adsorbed molecule, far too high. The methods' agreement is therefore also counted without it. A value “on a cluster” is a hybrid's on the slab, corrected to the named method on a cluster that is cut from it, and so isn't independent of that hybrid's."], "members": [{"member": "Cl (monomer)", "note": "Its own record lists a doubt. In RPBE another of its products lies lower.", "r²SCAN+rVV10": 0.14, "HSE06-D3(BJ)": 0.05, "rev-vdW-DF2": 0.24, "RPBE": 1.18}, {"member": "H (monomer)", "note": "In RPBE another of its products lies lower.", "r²SCAN+rVV10": -1.58, "HSE06-D3(BJ)": -1.56, "rev-vdW-DF2": -1.41, "RPBE": -0.37}, {"member": "OiPr (monomer)", "note": "In RPBE another of its products lies lower.", "r²SCAN+rVV10": -0.22, "HSE06-D3(BJ)": -0.35, "rev-vdW-DF2": -0.08, "RPBE": 0.76}], "agreement": {"margin": 0.03, "all methods but RPBE": {"on_each_member's_sign": {"agree": 3, "disagree": 0}, "on_each_pair's_order": {"agree": 3, "disagree": 0}}, "all methods": {"on_each_member's_sign": {"agree": 2, "disagree": 1}, "on_each_pair's_order": {"agree": 3, "disagree": 0}}, "HSE06-D3(BJ) against r²SCAN+rVV10": {"on_each_member's_sign": {"agree": 3, "disagree": 0}, "on_each_pair's_order": {"agree": 3, "disagree": 0}, "mean_difference": -0.0667, "mean_absolute_difference_as_percent_of_the_mean_size": 12.4, "mean_absolute_difference_in_changes_between_members_as_percent_of_their_mean_size": 8.7}, "rev-vdW-DF2 against r²SCAN+rVV10": {"on_each_member's_sign": {"agree": 3, "disagree": 0}, "on_each_pair's_order": {"agree": 3, "disagree": 0}, "mean_difference": 0.137, "mean_absolute_difference_as_percent_of_the_mean_size": 21.1, "mean_absolute_difference_in_changes_between_members_as_percent_of_their_mean_size": 4.1}, "RPBE against r²SCAN+rVV10": {"on_each_member's_sign": {"agree": 2, "disagree": 1}, "on_each_pair's_order": {"agree": 3, "disagree": 0}, "mean_difference": 1.08, "mean_absolute_difference_as_percent_of_the_mean_size": 166.5, "mean_absolute_difference_in_changes_between_members_as_percent_of_their_mean_size": 13.4}}}]}